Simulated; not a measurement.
{"material": "amorphous Zn₀.₉Ta₀.₁O₀.₇N₀.₃ on GaN", "family": "amorphous insulators on GaN and silicon carbide", "design": {"channel": "GaN", "host": "Zn", "guest": "Ta", "share": 0.1, "nitrogen": 0.3}, "what": "one periodic stack of amorphous Zn₀.₉Ta₀.₁O₀.₇N₀.₃ and GaN(0001), with two interfaces", "formula": "Ga120Ta7Zn63H18N143O55", "method": "Quenched from the melt with the learned potential PET-MAD, and partly relaxed in r²SCAN with the channel's inner planes held. The barriers use this stack's line-up, HSE06 edges for the channel, and dielectric-dependent PBE0 edges for the vibrating glass. The channel is two mirrored halves, whose backs are capped with hydrogen and face each other across a gap.", "check_against_measurements": {"summary": "Barriers for holes were compared with 18 photoemission values from three groups, mostly of simple oxides on GaN. A change of insulator within one group's values was 0.63 eV off, against 1.03 eV for predicting no change, but among the metal oxides alone it was hardly better than predicting no change. Barriers for electrons failed the same check (1.6 eV off, no better than no change), and oxynitrides, the interface's own dipole and the other properties are unchecked.", "properties": {"barrier for holes": {"bar": "missed, with an error in a change of 0.63 eV, where 0.5 was allowed and predicting no change gives 1.03", "least_change_taken_as_resolved": "0.65 eV"}}, "failed": {"barrier for electrons": "an error in a change of 1.63 eV, against a bar of 0.50 and 1.60 for predicting no change"}}, "known_limit": "Against 12 measured cases on GaN and SiC, ten of this method's conduction edges were within about 0.8 eV, as often high as low. MgO's was about 3 eV too low, and that of an oxide of Al and Ti 1.5 eV too high. So a change in the barrier for electrons between insulators was no better than predicting none.", "caveats": ["By our own rule, a cell is partly crystallised if its cations' strongest Bragg peak is over half a perfect crystal's. Glassy ones have 0.15 to 0.4 of it, and some lie between.", "The hybrid's gaps of these glasses can miss those of real films by about 2 eV either way. Silica's is 9.9 eV against a measured 8.9 (Afanas'ev and Stesmans, 2000), and MgO's barriers on GaN are 2.3 eV for holes and 0.1 for electrons, against a measured 1.2 and 2.8 (Supardan and colleagues, 2019)."], "against_photoemission": "This very pair wasn't compared. In the check's ZnO on GaN, the barrier for holes is 0.71 eV below one group's measured value. Nitrogen moves the valence edge, and this design may miss by another amount.", "quench_ps": 13.8, "partly_crystallised": false, "strongest_bragg_peak_of_the_cations": 0.288, "barriers_ev": {"electrons": -1.086, "holes": 0.531}, "r2scan_gap_at_one_k_point_ev": 0.117, "largest_force_left_ev_angstrom": 0.082, "structure_from_learned_potential": {"lattice_angstrom": [[9.567, 5.524, 0.0], [-9.567, 5.524, 0.0], [0.0, 0.0, 49.591]], "sites_fractional": [["Ga", 0.9962, 0.4915, 0.5643], ["Ga", 0.1639, 0.8273, 0.5643], ["Ga", 0.9933, 0.9944, 0.5647], ["Ga", 0.1637, 0.3281, 0.5656], ["Ga", 0.3321, 0.6604, 0.5654], ["Ga", 0.3327, 0.1618, 0.565], ["Ga", 0.4917, 0.4959, 0.5667], ["Ga", 0.6617, 0.828, 0.5677], ["Ga", 0.4932, 0.9966, 0.5672], ["Ga", 0.6673, 0.3334, 0.5674], ["Ga", 0.8333, 0.664, 0.5651], ["Ga", 0.8278, 0.1605, 0.5651], ["N", 0.1644, 0.6603, 0.5527], ["N", 0.33, 0.9945, 0.5523], ["N", 0.1645, 0.1624, 0.553], ["N", 0.3279, 0.4933, 0.5521], ["N", 0.496, 0.8306, 0.5536], ["N", 0.4982, 0.3314, 0.5533], ["N", 0.663, 0.6632, 0.5537], ["N", 0.8261, 0.9935, 0.5526], ["N", 0.6612, 0.1636, 0.5535], ["N", 0.8323, 0.4969, 0.5524], ["N", 0.9988, 0.8298, 0.5525], ["N", 0.9965, 0.3245, 0.5526], ["Ga", 0.1667, 0.6657, 0.5133], ["Ga", 0.3337, 0.9995, 0.5132], ["Ga", 0.1667, 0.1664, 0.5135], ["Ga", 0.333, 0.4991, 0.5132], ["Ga", 0.4999, 0.8335, 0.514], ["Ga", 0.5004, 0.3336, 0.5139], ["Ga", 0.6659, 0.6665, 0.514], ["Ga", 0.8318, 0.9988, 0.5135], ["Ga", 0.6655, 0.1665, 0.5139], ["Ga", 0.8327, 0.4993, 0.5133], ["Ga", 0.9998, 0.8328, 0.5131], ["Ga", 0.9997, 0.3318, 0.5132], ["N", 0.0, 0.5, 0.5005], ["N", 0.1667, 0.8333, 0.5005], ["N", 0.0, 0.0, 0.5005], ["N", 0.1667, 0.3333, 0.5005], ["N", 0.3333, 0.6667, 0.5005], ["N", 0.3333, 0.1667, 0.5005], ["N", 0.5, 0.5, 0.5005], ["N", 0.6667, 0.8333, 0.5005], ["N", 0.5, 0.0, 0.5005], ["N", 0.6667, 0.3333, 0.5005], ["N", 0.8333, 0.6667, 0.5005], ["N", 0.8333, 0.1667, 0.5005], ["Ga", 0.0, 0.5, 0.461], ["Ga", 0.1667, 0.8333, 0.461], ["Ga", 0.0, 0.0, 0.461], ["Ga", 0.1667, 0.3333, 0.461], ["Ga", 0.3333, 0.6667, 0.461], ["Ga", 0.3333, 0.1667, 0.461], ["Ga", 0.5, 0.5, 0.461], ["Ga", 0.6667, 0.8333, 0.461], ["Ga", 0.5, 0.0, 0.461], ["Ga", 0.6667, 0.3333, 0.461], ["Ga", 0.8333, 0.6667, 0.461], ["Ga", 0.8333, 0.1667, 0.461], ["N", 0.1667, 0.6667, 0.4481], ["N", 0.3333, 1.0, 0.4481], ["N", 0.1667, 0.1667, 0.4481], ["N", 0.3333, 0.5, 0.4481], ["N", 0.5, 0.8333, 0.4481], ["N", 0.5, 0.3333, 0.4481], ["N", 0.6667, 0.6667, 0.4481], ["N", 0.8333, 1.0, 0.4481], ["N", 0.6667, 0.1667, 0.4481], ["N", 0.8333, 0.5, 0.4481], ["N", 0.0, 0.8333, 0.4481], ["N", 1.0, 0.3333, 0.4481], ["Ga", 0.1667, 0.6667, 0.4087], ["Ga", 0.3333, 1.0, 0.4087], ["Ga", 0.1667, 0.1667, 0.4087], ["Ga", 0.3333, 0.5, 0.4087], ["Ga", 0.5, 0.8333, 0.4087], ["Ga", 0.5, 0.3333, 0.4087], ["Ga", 0.6667, 0.6667, 0.4087], ["Ga", 0.8333, 1.0, 0.4087], ["Ga", 0.6667, 0.1667, 0.4087], ["Ga", 0.8333, 0.5, 0.4087], ["Ga", 0.0, 0.8333, 0.4087], ["Ga", 1.0, 0.3333, 0.4087], ["N", 0.0, 0.5, 0.3958], ["N", 0.1667, 0.8333, 0.3958], ["N", 0.0, 0.0, 0.3958], ["N", 0.1667, 0.3333, 0.3958], ["N", 0.3333, 0.6667, 0.3958], ["N", 0.3333, 0.1667, 0.3958], ["N", 0.5, 0.5, 0.3958], ["N", 0.6667, 0.8333, 0.3958], ["N", 0.5, 0.0, 0.3958], ["N", 0.6667, 0.3333, 0.3958], ["N", 0.8333, 0.6667, 0.3958], ["N", 0.8333, 0.1667, 0.3958], ["Ga", 0.0, 0.5, 0.3563], ["Ga", 0.1667, 0.8333, 0.3563], ["Ga", 0.0, 0.0, 0.3563], ["Ga", 0.1667, 0.3333, 0.3563], ["Ga", 0.3333, 0.6667, 0.3563], ["Ga", 0.3333, 0.1667, 0.3563], ["Ga", 0.5, 0.5, 0.3563], ["Ga", 0.6667, 0.8333, 0.3563], ["Ga", 0.5, 0.0, 0.3563], ["Ga", 0.6667, 0.3333, 0.3563], ["Ga", 0.8333, 0.6667, 0.3563], ["Ga", 0.8333, 0.1667, 0.3563], ["N", 0.1667, 0.6667, 0.3434], ["N", 0.3333, 1.0, 0.3434], ["N", 0.1667, 0.1667, 0.3434], ["N", 0.3333, 0.5, 0.3434], ["N", 0.5, 0.8333, 0.3434], ["N", 0.5, 0.3333, 0.3434], ["N", 0.6667, 0.6667, 0.3434], ["N", 0.8333, 1.0, 0.3434], ["N", 0.6667, 0.1667, 0.3434], ["N", 0.8333, 0.5, 0.3434], ["N", 0.0, 0.8333, 0.3434], ["N", 1.0, 0.3333, 0.3434], ["H", 0.3333, 1.0, 0.3228], ["H", 0.1667, 0.1667, 0.3228], ["H", 0.3333, 0.5, 0.3228], ["H", 0.5, 0.8333, 0.3228], ["H", 0.6667, 0.6667, 0.3228], ["H", 0.6667, 0.1667, 0.3228], ["H", 0.8333, 0.5, 0.3228], ["H", 0.0, 0.8333, 0.3228], ["H", 1.0, 0.3333, 0.3228], ["Ga", 0.0016, 0.4972, 0.0004], ["Ga", 0.1634, 0.8323, 0.9991], ["Ga", 0.9996, 0.997, 0.9982], ["Ga", 0.1638, 0.33, 0.9987], ["Ga", 0.3327, 0.664, 0.999], ["Ga", 0.3323, 0.1684, 0.0015], ["Ga", 0.4989, 0.5012, 0.9991], ["Ga", 0.6675, 0.8392, 0.9981], ["Ga", 0.4974, 0.0018, 0.9991], ["Ga", 0.6628, 0.3279, 0.0023], ["Ga", 0.831, 0.6661, 0.0028], ["Ga", 0.8335, 0.1688, 0.9978], ["N", 0.1677, 0.6676, 0.012], ["N", 0.3302, 0.9983, 0.0124], ["N", 0.1638, 0.1646, 0.0129], ["N", 0.3306, 0.4987, 0.0124], ["N", 0.4972, 0.8338, 0.0115], ["N", 0.4994, 0.3349, 0.0135], ["N", 0.6643, 0.6698, 0.013], ["N", 0.8344, 0.0011, 0.0124], ["N", 0.6639, 0.1626, 0.0132], ["N", 0.8326, 0.497, 0.0132], ["N", 0.0002, 0.8323, 0.0131], ["N", 0.9999, 0.3322, 0.0128], ["Ga", 0.1673, 0.6671, 0.0519], ["Ga", 0.3332, 0.9995, 0.0521], ["Ga", 0.1655, 0.1663, 0.0521], ["Ga", 0.3327, 0.4996, 0.0518], ["Ga", 0.5002, 0.8334, 0.0516], ["Ga", 0.4999, 0.3341, 0.0527], ["Ga", 0.6656, 0.6674, 0.0522], ["Ga", 0.8337, 0.0001, 0.0515], ["Ga", 0.6669, 0.1654, 0.0524], ["Ga", 0.8337, 0.4995, 0.0527], ["Ga", 0.0009, 0.8345, 0.0524], ["Ga", 0.9999, 0.3324, 0.052], ["N", 0.0, 0.5, 0.0653], ["N", 0.1667, 0.8333, 0.0653], ["N", 0.0, 0.0, 0.0653], ["N", 0.1667, 0.3333, 0.0653], ["N", 0.3333, 0.6667, 0.0653], ["N", 0.3333, 0.1667, 0.0653], ["N", 0.5, 0.5, 0.0653], ["N", 0.6667, 0.8333, 0.0653], ["N", 0.5, 0.0, 0.0653], ["N", 0.6667, 0.3333, 0.0653], ["N", 0.8333, 0.6667, 0.0653], ["N", 0.8333, 0.1667, 0.0653], ["Ga", 0.0, 0.5, 0.1047], ["Ga", 0.1667, 0.8333, 0.1047], ["Ga", 0.0, 0.0, 0.1047], ["Ga", 0.1667, 0.3333, 0.1047], ["Ga", 0.3333, 0.6667, 0.1047], ["Ga", 0.3333, 0.1667, 0.1047], ["Ga", 0.5, 0.5, 0.1047], ["Ga", 0.6667, 0.8333, 0.1047], ["Ga", 0.5, 0.0, 0.1047], ["Ga", 0.6667, 0.3333, 0.1047], ["Ga", 0.8333, 0.6667, 0.1047], ["Ga", 0.8333, 0.1667, 0.1047], ["N", 0.1667, 0.6667, 0.1177], ["N", 0.3333, 1.0, 0.1177], ["N", 0.1667, 0.1667, 0.1177], ["N", 0.3333, 0.5, 0.1177], ["N", 0.5, 0.8333, 0.1177], ["N", 0.5, 0.3333, 0.1177], ["N", 0.6667, 0.6667, 0.1177], ["N", 0.8333, 1.0, 0.1177], ["N", 0.6667, 0.1667, 0.1177], ["N", 0.8333, 0.5, 0.1177], ["N", 0.0, 0.8333, 0.1177], ["N", 1.0, 0.3333, 0.1177], ["Ga", 0.1667, 0.6667, 0.1571], ["Ga", 0.3333, 1.0, 0.1571], ["Ga", 0.1667, 0.1667, 0.1571], ["Ga", 0.3333, 0.5, 0.1571], ["Ga", 0.5, 0.8333, 0.1571], ["Ga", 0.5, 0.3333, 0.1571], ["Ga", 0.6667, 0.6667, 0.1571], ["Ga", 0.8333, 1.0, 0.1571], ["Ga", 0.6667, 0.1667, 0.1571], ["Ga", 0.8333, 0.5, 0.1571], ["Ga", 0.0, 0.8333, 0.1571], ["Ga", 1.0, 0.3333, 0.1571], ["N", 0.0, 0.5, 0.17], ["N", 0.1667, 0.8333, 0.17], ["N", 0.0, 0.0, 0.17], ["N", 0.1667, 0.3333, 0.17], ["N", 0.3333, 0.6667, 0.17], ["N", 0.3333, 0.1667, 0.17], ["N", 0.5, 0.5, 0.17], ["N", 0.6667, 0.8333, 0.17], ["N", 0.5, 0.0, 0.17], ["N", 0.6667, 0.3333, 0.17], ["N", 0.8333, 0.6667, 0.17], ["N", 0.8333, 0.1667, 0.17], ["Ga", 0.0, 0.5, 0.2095], ["Ga", 0.1667, 0.8333, 0.2095], ["Ga", 0.0, 0.0, 0.2095], ["Ga", 0.1667, 0.3333, 0.2095], ["Ga", 0.3333, 0.6667, 0.2095], ["Ga", 0.3333, 0.1667, 0.2095], ["Ga", 0.5, 0.5, 0.2095], ["Ga", 0.6667, 0.8333, 0.2095], ["Ga", 0.5, 0.0, 0.2095], ["Ga", 0.6667, 0.3333, 0.2095], ["Ga", 0.8333, 0.6667, 0.2095], ["Ga", 0.8333, 0.1667, 0.2095], ["N", 0.1667, 0.6667, 0.2224], ["N", 0.3333, 1.0, 0.2224], ["N", 0.1667, 0.1667, 0.2224], ["N", 0.3333, 0.5, 0.2224], ["N", 0.5, 0.8333, 0.2224], ["N", 0.5, 0.3333, 0.2224], ["N", 0.6667, 0.6667, 0.2224], ["N", 0.8333, 1.0, 0.2224], ["N", 0.6667, 0.1667, 0.2224], ["N", 0.8333, 0.5, 0.2224], ["N", 0.0, 0.8333, 0.2224], ["N", 1.0, 0.3333, 0.2224], ["H", 0.3333, 1.0, 0.243], ["H", 0.1667, 0.1667, 0.243], ["H", 0.3333, 0.5, 0.243], ["H", 0.5, 0.8333, 0.243], ["H", 0.6667, 0.6667, 0.243], ["H", 0.6667, 0.1667, 0.243], ["H", 0.8333, 0.5, 0.243], ["H", 0.0, 0.8333, 0.243], ["H", 1.0, 0.3333, 0.243], ["O", 0.7143, 0.1517, 0.7963], ["N", 0.2386, 0.8852, 0.8598], ["N", 0.2983, 0.815, 0.6551], ["N", 0.0786, 0.074, 0.6966], ["Zn", 0.7499, 0.1078, 0.6832], ["Ta", 0.3197, 0.4839, 0.6278], ["N", 0.5026, 0.5031, 0.9606], ["N", 0.9136, 0.224, 0.6608], ["O", 0.5769, 0.2833, 0.7534], ["N", 0.4731, 0.4994, 0.6056], ["Zn", 0.9148, 0.3905, 0.6714], ["Zn", 0.4963, 0.8391, 0.9479], ["N", 0.7124, 0.8949, 0.8702], ["Zn", 0.9583, 0.9878, 0.7875], ["O", 0.0126, 0.8524, 0.7385], ["O", 0.8375, 0.6617, 0.6027], ["Zn", 0.5069, 0.3405, 0.95], ["O", 0.6152, 0.9579, 0.6576], ["N", 0.9289, 0.5551, 0.657], ["Zn", 0.3807, 0.2609, 0.8961], ["Zn", 0.6867, 0.5466, 0.905], ["Zn", 0.1615, 0.6614, 0.9478], ["O", 0.8237, 0.6547, 0.9651], ["O", 0.445, 0.8827, 0.9079], ["O", 0.4441, 0.4567, 0.7197], ["N", 0.002, 0.9885, 0.9594], ["Zn", 0.12, 0.6662, 0.6685], ["Zn", 0.5093, 0.0978, 0.7388], ["Ta", 0.2972, 0.9406, 0.6296], ["Zn", 0.9643, 0.0143, 0.7305], ["Zn", 0.4287, 0.3304, 0.7517], ["Ta", 0.6542, 0.8892, 0.7364], ["Zn", 0.5499, 0.9643, 0.7965], ["Zn", 0.2292, 0.1255, 0.6684], ["Zn", 0.6373, 0.7364, 0.6381], ["Zn", 0.9319, 0.8378, 0.6245], ["Zn", 0.6448, 0.5896, 0.7264], ["Zn", 0.8694, 0.1717, 0.7766], ["Zn", 0.9874, 0.3063, 0.6245], ["Zn", 0.8857, 0.2832, 0.8867], ["Zn", 0.5736, 0.8049, 0.8438], ["Ta", 0.7247, 0.5693, 0.8311], ["Zn", 0.8545, 0.486, 0.622], ["N", 0.3424, 0.666, 0.8647], ["O", 0.6041, 0.7064, 0.7497], ["N", 0.83, 0.1697, 0.9601], ["O", 0.1716, 0.3241, 0.9615], ["O", 0.2452, 0.0809, 0.9146], ["O", 0.9975, 0.47, 0.6013], ["Zn", 0.9402, 0.5979, 0.8969], ["N", 0.6468, 0.8455, 0.6057], ["O", 0.3142, 0.6212, 0.6022], ["O", 0.3259, 0.1362, 0.6023], ["Zn", 0.3897, 0.5684, 0.7422], ["Zn", 0.3604, 0.457, 0.686], ["Zn", 0.4434, 0.0581, 0.6869], ["Ta", 0.2909, 0.7807, 0.8848], ["Zn", 0.828, 0.4881, 0.956], ["Zn", 0.0538, 0.3113, 0.8299], ["O", 0.3223, 0.3954, 0.9067], ["O", 0.573, 0.3592, 0.9123], ["Zn", 0.9674, 0.5041, 0.8446], ["Zn", 0.3115, 0.795, 0.7254], ["Ta", 0.6529, 0.0031, 0.6206], ["Zn", 0.2909, 0.6514, 0.8251], ["O", 0.7717, 0.9659, 0.7054], ["Zn", 0.1476, 0.9719, 0.8855], ["O", 0.1423, 0.9716, 0.6412], ["N", 0.8076, 0.7755, 0.6558], ["O", 0.6623, 0.3206, 0.9638], ["Zn", 0.8991, 0.0393, 0.8609], ["Zn", 0.816, 0.624, 0.6733], ["Zn", 0.4437, 0.7859, 0.6724], ["Zn", 0.158, 0.6327, 0.6182], ["O", 0.1375, 0.6696, 0.9074], ["N", 0.8398, 0.9944, 0.7593], ["N", 0.7669, 0.5493, 0.7096], ["O", 0.4642, 0.2132, 0.8659], ["O", 0.7008, 0.163, 0.9033], ["N", 0.8685, 0.7138, 0.9099], ["Zn", 0.9688, 0.8175, 0.9439], ["O", 0.3415, 0.1742, 0.9638], ["Zn", 0.1889, 0.0123, 0.7232], ["Ta", 0.0857, 0.4792, 0.7285], ["O", 0.2394, 0.1645, 0.7588], ["Zn", 0.0639, 0.2373, 0.6823], ["Zn", 0.3311, 0.4767, 0.9458], ["N", 0.8529, 0.4324, 0.8753], ["Zn", 0.5127, 0.6439, 0.7916], ["O", 0.2751, 0.3206, 0.6557], ["N", 0.6763, 0.3583, 0.6056], ["O", 0.3818, 0.4562, 0.7753], ["Zn", 0.6469, 0.2913, 0.882], ["Zn", 0.0286, 0.769, 0.7725], ["Zn", 0.3864, 0.061, 0.843], ["O", 0.2592, 0.6272, 0.7475], ["Zn", 0.0482, 0.5106, 0.7863], ["O", 0.9228, 0.6508, 0.8293], ["O", 0.485, 0.0047, 0.9601], ["O", 0.6619, 0.5854, 0.8654], ["O", 0.9872, 0.9957, 0.6013], ["N", 0.3385, 0.978, 0.7194], ["O", 0.329, 0.6614, 0.9595], ["O", 0.4871, 0.7931, 0.7108], ["O", 0.164, 0.317, 0.6047], ["Zn", 0.6446, 0.5127, 0.6115], ["Zn", 0.3159, 0.0058, 0.9458], ["O", 0.9056, 0.3781, 0.7138], ["O", 0.1161, 0.6508, 0.7081], ["Zn", 0.1613, 0.1384, 0.615], ["O", 0.0427, 0.3566, 0.7609], ["O", 0.9963, 0.9316, 0.8614], ["Zn", 0.9085, 0.9269, 0.6789], ["O", 0.6466, 0.3951, 0.8164], ["Zn", 0.7154, 0.3578, 0.7175], ["N", 0.667, 0.8461, 0.9581], ["Zn", 0.2719, 0.0636, 0.7862], ["Zn", 0.848, 0.0154, 0.9525], ["O", 0.4484, 0.6151, 0.6571], ["O", 0.6845, 0.6741, 0.8081], ["N", 0.1022, 0.5003, 0.8211], ["Zn", 0.6381, 0.9755, 0.8939], ["O", 0.1653, 0.4993, 0.6449], ["O", 0.5621, 0.9668, 0.7549], ["Zn", 0.8044, 0.7959, 0.8836], ["O", 0.4232, 0.0684, 0.8044], ["Zn", 0.0706, 0.8437, 0.8365], ["O", 0.4072, 0.1217, 0.6538], ["O", 0.1599, 0.8302, 0.9601], ["O", 0.1766, 0.8104, 0.602], ["O", 0.6322, 0.1672, 0.7023], ["O", 0.0011, 0.5071, 0.9626], ["O", 0.9921, 0.2314, 0.8644], ["Zn", 0.1871, 0.3032, 0.7772], ["Zn", 0.9523, 0.6661, 0.7231], ["Zn", 0.1633, 0.1566, 0.9478], ["Zn", 0.6122, 0.2491, 0.7921], ["Zn", 0.6613, 0.6753, 0.953], ["O", 0.0795, 0.9142, 0.7984], ["O", 0.175, 0.4156, 0.7052], ["O", 0.0365, 0.1825, 0.802], ["N", 0.4742, 0.7765, 0.8107], ["Zn", 0.5149, 0.2138, 0.6205], ["N", 0.4859, 0.0051, 0.6074], ["Zn", 0.6728, 0.1641, 0.9448], ["O", 0.8136, 0.1566, 0.6031], ["O", 0.9969, 0.5945, 0.7595], ["Zn", 0.3323, 0.5223, 0.8842]]}, "structure_after_r2scan": {"lattice_angstrom": [[9.567, 5.524, 0.0], [-9.567, 5.524, 0.0], [0.0, 0.0, 49.591]], "sites_fractional": [["Ga", 0.9974, 0.4934, 0.5645], ["Ga", 0.1658, 0.8304, 0.5651], ["Ga", 0.9958, 0.9987, 0.565], ["Ga", 0.166, 0.3323, 0.5662], ["Ga", 0.3336, 0.6637, 0.5655], ["Ga", 0.3348, 0.1649, 0.5651], ["Ga", 0.4928, 0.4984, 0.567], ["Ga", 0.6628, 0.831, 0.5679], ["Ga", 0.4951, 0.0005, 0.5673], ["Ga", 0.6697, 0.3382, 0.5678], ["Ga", 0.8359, 0.6682, 0.5653], ["Ga", 0.829, 0.163, 0.5645], ["N", 0.1654, 0.6634, 0.553], ["N", 0.331, 0.9969, 0.5526], ["N", 0.1671, 0.1668, 0.5533], ["N", 0.3293, 0.4966, 0.5523], ["N", 0.4975, 0.834, 0.5537], ["N", 0.5001, 0.3345, 0.5535], ["N", 0.6645, 0.6659, 0.5539], ["N", 0.8279, 0.996, 0.5526], ["N", 0.6629, 0.1674, 0.5535], ["N", 0.8348, 0.5008, 0.5525], ["N", 0.0017, 0.834, 0.5528], ["N", 0.9986, 0.3271, 0.5526], ["Ga", 0.1668, 0.6664, 0.5135], ["Ga", 0.3336, 0.9996, 0.5133], ["Ga", 0.167, 0.1672, 0.5136], ["Ga", 0.3331, 0.4993, 0.5133], ["Ga", 0.5002, 0.834, 0.514], ["Ga", 0.5007, 0.3341, 0.514], ["Ga", 0.6661, 0.6669, 0.5141], ["Ga", 0.832, 0.9989, 0.5134], ["Ga", 0.6655, 0.167, 0.5139], ["Ga", 0.8329, 0.4997, 0.5134], ["Ga", 0.0003, 0.8333, 0.5133], ["Ga", 0.0002, 0.3323, 0.5132], ["N", 0.0, 0.5, 0.5005], ["N", 0.1667, 0.8333, 0.5005], ["N", 0.0, 0.0, 0.5005], ["N", 0.1667, 0.3333, 0.5005], ["N", 0.3333, 0.6667, 0.5005], ["N", 0.3333, 0.1667, 0.5005], ["N", 0.5, 0.5, 0.5005], ["N", 0.6667, 0.8333, 0.5005], ["N", 0.5, 0.0, 0.5005], ["N", 0.6667, 0.3333, 0.5005], ["N", 0.8333, 0.6667, 0.5005], ["N", 0.8333, 0.1667, 0.5005], ["Ga", 0.0, 0.5, 0.461], ["Ga", 0.1667, 0.8333, 0.461], ["Ga", 0.0, 0.0, 0.461], ["Ga", 0.1667, 0.3333, 0.461], ["Ga", 0.3333, 0.6667, 0.461], ["Ga", 0.3333, 0.1667, 0.461], ["Ga", 0.5, 0.5, 0.461], ["Ga", 0.6667, 0.8333, 0.461], ["Ga", 0.5, 0.0, 0.461], ["Ga", 0.6667, 0.3333, 0.461], ["Ga", 0.8333, 0.6667, 0.461], ["Ga", 0.8333, 0.1667, 0.461], ["N", 0.1667, 0.6667, 0.4481], ["N", 0.3333, 1.0, 0.4481], ["N", 0.1667, 0.1667, 0.4481], ["N", 0.3333, 0.5, 0.4481], ["N", 0.5, 0.8333, 0.4481], ["N", 0.5, 0.3333, 0.4481], ["N", 0.6667, 0.6667, 0.4481], ["N", 0.8333, 1.0, 0.4481], ["N", 0.6667, 0.1667, 0.4481], ["N", 0.8333, 0.5, 0.4481], ["N", 0.0, 0.8333, 0.4481], ["N", 1.0, 0.3333, 0.4481], ["Ga", 0.1667, 0.6667, 0.4087], ["Ga", 0.3333, 1.0, 0.4087], ["Ga", 0.1667, 0.1667, 0.4087], ["Ga", 0.3333, 0.5, 0.4087], ["Ga", 0.5, 0.8333, 0.4087], ["Ga", 0.5, 0.3333, 0.4087], ["Ga", 0.6667, 0.6667, 0.4087], ["Ga", 0.8333, 1.0, 0.4087], ["Ga", 0.6667, 0.1667, 0.4087], ["Ga", 0.8333, 0.5, 0.4087], ["Ga", 0.0, 0.8333, 0.4087], ["Ga", 1.0, 0.3333, 0.4087], ["N", 0.0, 0.5, 0.3958], ["N", 0.1667, 0.8333, 0.3958], ["N", 0.0, 0.0, 0.3958], ["N", 0.1667, 0.3333, 0.3958], ["N", 0.3333, 0.6667, 0.3958], ["N", 0.3333, 0.1667, 0.3958], ["N", 0.5, 0.5, 0.3958], ["N", 0.6667, 0.8333, 0.3958], ["N", 0.5, 0.0, 0.3958], ["N", 0.6667, 0.3333, 0.3958], ["N", 0.8333, 0.6667, 0.3958], ["N", 0.8333, 0.1667, 0.3958], ["Ga", 0.0, 0.5, 0.3563], ["Ga", 0.1667, 0.8333, 0.3563], ["Ga", 0.0, 0.0, 0.3563], ["Ga", 0.1667, 0.3333, 0.3563], ["Ga", 0.3333, 0.6667, 0.3563], ["Ga", 0.3333, 0.1667, 0.3563], ["Ga", 0.5, 0.5, 0.3563], ["Ga", 0.6667, 0.8333, 0.3563], ["Ga", 0.5, 0.0, 0.3563], ["Ga", 0.6667, 0.3333, 0.3563], ["Ga", 0.8333, 0.6667, 0.3563], ["Ga", 0.8333, 0.1667, 0.3563], ["N", 0.1667, 0.6667, 0.3434], ["N", 0.3333, 1.0, 0.3434], ["N", 0.1667, 0.1667, 0.3434], ["N", 0.3333, 0.5, 0.3434], ["N", 0.5, 0.8333, 0.3434], ["N", 0.5, 0.3333, 0.3434], ["N", 0.6667, 0.6667, 0.3434], ["N", 0.8333, 1.0, 0.3434], ["N", 0.6667, 0.1667, 0.3434], ["N", 0.8333, 0.5, 0.3434], ["N", 0.0, 0.8333, 0.3434], ["N", 1.0, 0.3333, 0.3434], ["H", 0.3333, 1.0, 0.3228], ["H", 0.1667, 0.1667, 0.3228], ["H", 0.3333, 0.5, 0.3228], ["H", 0.5, 0.8333, 0.3228], ["H", 0.6667, 0.6667, 0.3228], ["H", 0.6667, 0.1667, 0.3228], ["H", 0.8333, 0.5, 0.3228], ["H", 0.0, 0.8333, 0.3228], ["H", 1.0, 0.3333, 0.3228], ["Ga", 0.0042, 0.4999, 1.0], ["Ga", 0.1671, 0.835, 0.9992], ["Ga", 0.0032, 0.9999, 0.9983], ["Ga", 0.1668, 0.3327, 0.9986], ["Ga", 0.3362, 0.6667, 0.999], ["Ga", 0.336, 0.1712, 0.0016], ["Ga", 0.5022, 0.5033, 0.9992], ["Ga", 0.6709, 0.8411, 0.9981], ["Ga", 0.501, 0.0046, 0.9992], ["Ga", 0.6667, 0.3309, 0.0021], ["Ga", 0.8343, 0.6685, 0.0025], ["Ga", 0.8368, 0.1712, 0.9978], ["N", 0.1707, 0.6697, 0.0119], ["N", 0.3336, 0.0008, 0.0125], ["N", 0.1673, 0.1675, 0.0129], ["N", 0.3337, 0.5011, 0.0124], ["N", 0.5006, 0.8362, 0.0115], ["N", 0.5032, 0.3374, 0.0136], ["N", 0.6677, 0.6719, 0.0131], ["N", 0.8375, 0.0031, 0.0125], ["N", 0.667, 0.1653, 0.0132], ["N", 0.8359, 0.4997, 0.0131], ["N", 0.0034, 0.8346, 0.0131], ["N", 0.0034, 0.3354, 0.0127], ["Ga", 0.1675, 0.6672, 0.0518], ["Ga", 0.3335, 0.9998, 0.0521], ["Ga", 0.1658, 0.1667, 0.0521], ["Ga", 0.3329, 0.4998, 0.0518], ["Ga", 0.5004, 0.8337, 0.0516], ["Ga", 0.5004, 0.3344, 0.0527], ["Ga", 0.6661, 0.6678, 0.0522], ["Ga", 0.834, 0.0004, 0.0515], ["Ga", 0.6671, 0.1658, 0.0523], ["Ga", 0.834, 0.4998, 0.0526], ["Ga", 0.0011, 0.8347, 0.0523], ["Ga", 0.0003, 0.3329, 0.0519], ["N", 0.0, 0.5, 0.0653], ["N", 0.1667, 0.8333, 0.0653], ["N", 0.0, 0.0, 0.0653], ["N", 0.1667, 0.3333, 0.0653], ["N", 0.3333, 0.6667, 0.0653], ["N", 0.3333, 0.1667, 0.0653], ["N", 0.5, 0.5, 0.0653], ["N", 0.6667, 0.8333, 0.0653], ["N", 0.5, 0.0, 0.0653], ["N", 0.6667, 0.3333, 0.0653], ["N", 0.8333, 0.6667, 0.0653], ["N", 0.8333, 0.1667, 0.0653], ["Ga", 0.0, 0.5, 0.1047], ["Ga", 0.1667, 0.8333, 0.1047], ["Ga", 0.0, 0.0, 0.1047], ["Ga", 0.1667, 0.3333, 0.1047], ["Ga", 0.3333, 0.6667, 0.1047], ["Ga", 0.3333, 0.1667, 0.1047], ["Ga", 0.5, 0.5, 0.1047], ["Ga", 0.6667, 0.8333, 0.1047], ["Ga", 0.5, 0.0, 0.1047], ["Ga", 0.6667, 0.3333, 0.1047], ["Ga", 0.8333, 0.6667, 0.1047], ["Ga", 0.8333, 0.1667, 0.1047], ["N", 0.1667, 0.6667, 0.1177], ["N", 0.3333, 1.0, 0.1177], ["N", 0.1667, 0.1667, 0.1177], ["N", 0.3333, 0.5, 0.1177], ["N", 0.5, 0.8333, 0.1177], ["N", 0.5, 0.3333, 0.1177], ["N", 0.6667, 0.6667, 0.1177], ["N", 0.8333, 1.0, 0.1177], ["N", 0.6667, 0.1667, 0.1177], ["N", 0.8333, 0.5, 0.1177], ["N", 0.0, 0.8333, 0.1177], ["N", 1.0, 0.3333, 0.1177], ["Ga", 0.1667, 0.6667, 0.1571], ["Ga", 0.3333, 1.0, 0.1571], ["Ga", 0.1667, 0.1667, 0.1571], ["Ga", 0.3333, 0.5, 0.1571], ["Ga", 0.5, 0.8333, 0.1571], ["Ga", 0.5, 0.3333, 0.1571], ["Ga", 0.6667, 0.6667, 0.1571], ["Ga", 0.8333, 1.0, 0.1571], ["Ga", 0.6667, 0.1667, 0.1571], ["Ga", 0.8333, 0.5, 0.1571], ["Ga", 0.0, 0.8333, 0.1571], ["Ga", 1.0, 0.3333, 0.1571], ["N", 0.0, 0.5, 0.17], ["N", 0.1667, 0.8333, 0.17], ["N", 0.0, 0.0, 0.17], ["N", 0.1667, 0.3333, 0.17], ["N", 0.3333, 0.6667, 0.17], ["N", 0.3333, 0.1667, 0.17], ["N", 0.5, 0.5, 0.17], ["N", 0.6667, 0.8333, 0.17], ["N", 0.5, 0.0, 0.17], ["N", 0.6667, 0.3333, 0.17], ["N", 0.8333, 0.6667, 0.17], ["N", 0.8333, 0.1667, 0.17], ["Ga", 0.0, 0.5, 0.2095], ["Ga", 0.1667, 0.8333, 0.2095], ["Ga", 0.0, 0.0, 0.2095], ["Ga", 0.1667, 0.3333, 0.2095], ["Ga", 0.3333, 0.6667, 0.2095], ["Ga", 0.3333, 0.1667, 0.2095], ["Ga", 0.5, 0.5, 0.2095], ["Ga", 0.6667, 0.8333, 0.2095], ["Ga", 0.5, 0.0, 0.2095], ["Ga", 0.6667, 0.3333, 0.2095], ["Ga", 0.8333, 0.6667, 0.2095], ["Ga", 0.8333, 0.1667, 0.2095], ["N", 0.1667, 0.6667, 0.2224], ["N", 0.3333, 1.0, 0.2224], ["N", 0.1667, 0.1667, 0.2224], ["N", 0.3333, 0.5, 0.2224], ["N", 0.5, 0.8333, 0.2224], ["N", 0.5, 0.3333, 0.2224], ["N", 0.6667, 0.6667, 0.2224], ["N", 0.8333, 1.0, 0.2224], ["N", 0.6667, 0.1667, 0.2224], ["N", 0.8333, 0.5, 0.2224], ["N", 0.0, 0.8333, 0.2224], ["N", 1.0, 0.3333, 0.2224], ["H", 0.3333, 1.0, 0.243], ["H", 0.1667, 0.1667, 0.243], ["H", 0.3333, 0.5, 0.243], ["H", 0.5, 0.8333, 0.243], ["H", 0.6667, 0.6667, 0.243], ["H", 0.6667, 0.1667, 0.243], ["H", 0.8333, 0.5, 0.243], ["H", 0.0, 0.8333, 0.243], ["H", 1.0, 0.3333, 0.243], ["O", 0.7409, 0.1719, 0.7975], ["N", 0.2615, 0.8993, 0.8594], ["N", 0.3232, 0.8458, 0.6574], ["N", 0.0971, 0.0937, 0.6969], ["Zn", 0.7677, 0.1283, 0.6828], ["Ta", 0.3272, 0.4991, 0.6285], ["N", 0.5083, 0.5062, 0.9609], ["N", 0.9317, 0.2415, 0.6605], ["O", 0.6, 0.3037, 0.7532], ["N", 0.474, 0.5051, 0.6059], ["Zn", 0.9403, 0.4129, 0.6701], ["Zn", 0.5053, 0.8465, 0.9477], ["N", 0.7399, 0.9146, 0.8707], ["Zn", 0.9853, 0.0066, 0.7867], ["O", 0.0313, 0.8702, 0.7384], ["O", 0.8446, 0.672, 0.6029], ["Zn", 0.5139, 0.3452, 0.9493], ["O", 0.6299, 0.9731, 0.6578], ["N", 0.9517, 0.5778, 0.6558], ["Zn", 0.3974, 0.2736, 0.896], ["Zn", 0.7077, 0.5631, 0.9046], ["Zn", 0.1692, 0.6673, 0.9476], ["O", 0.8308, 0.6614, 0.9649], ["O", 0.4659, 0.8982, 0.9075], ["O", 0.466, 0.4794, 0.7199], ["N", 0.0096, 0.9945, 0.9597], ["Zn", 0.1451, 0.6841, 0.6684], ["Zn", 0.5312, 0.1189, 0.7378], ["Ta", 0.3055, 0.9543, 0.63], ["Zn", 0.9845, 0.0377, 0.7303], ["Zn", 0.4534, 0.3529, 0.7515], ["Ta", 0.6768, 0.91, 0.7367], ["Zn", 0.575, 0.9842, 0.7967], ["Zn", 0.2478, 0.1431, 0.669], ["Zn", 0.6532, 0.7522, 0.6391], ["Zn", 0.9434, 0.8485, 0.6247], ["Zn", 0.6673, 0.6128, 0.7261], ["Zn", 0.8939, 0.1913, 0.777], ["Zn", 0.9849, 0.3026, 0.6231], ["Zn", 0.9044, 0.2981, 0.8855], ["Zn", 0.6021, 0.8245, 0.844], ["Ta", 0.7532, 0.5864, 0.83], ["Zn", 0.8603, 0.4973, 0.6222], ["N", 0.3725, 0.6842, 0.8644], ["O", 0.6265, 0.7269, 0.7502], ["N", 0.8383, 0.1771, 0.9603], ["O", 0.1784, 0.3287, 0.9615], ["O", 0.2624, 0.0921, 0.9148], ["O", 0.999, 0.4699, 0.6015], ["Zn", 0.9621, 0.6126, 0.8952], ["N", 0.6487, 0.8507, 0.606], ["O", 0.3157, 0.6297, 0.6023], ["O", 0.3321, 0.1447, 0.6026], ["Zn", 0.4099, 0.5909, 0.7423], ["Zn", 0.3803, 0.477, 0.6865], ["Zn", 0.4537, 0.058, 0.686], ["Ta", 0.3141, 0.7946, 0.8843], ["Zn", 0.8328, 0.4952, 0.9545], ["Zn", 0.0802, 0.3295, 0.8295], ["O", 0.3341, 0.4048, 0.9063], ["O", 0.5912, 0.3759, 0.9118], ["Zn", 0.9908, 0.5172, 0.8431], ["Zn", 0.3271, 0.8107, 0.727], ["Ta", 0.6556, 0.009, 0.6205], ["Zn", 0.3201, 0.6697, 0.8247], ["O", 0.7887, 0.9868, 0.7054], ["Zn", 0.172, 0.9855, 0.8848], ["O", 0.1516, 0.9871, 0.6418], ["N", 0.8233, 0.7941, 0.6566], ["O", 0.6691, 0.3267, 0.9638], ["Zn", 0.9269, 0.0585, 0.8604], ["Zn", 0.8372, 0.6429, 0.673], ["Zn", 0.4604, 0.7997, 0.6736], ["Zn", 0.1536, 0.6362, 0.6178], ["O", 0.1612, 0.6818, 0.9066], ["N", 0.861, 0.0122, 0.7597], ["N", 0.7875, 0.5686, 0.7094], ["O", 0.4804, 0.225, 0.8659], ["O", 0.7201, 0.1816, 0.9029], ["N", 0.8918, 0.7269, 0.9095], ["Zn", 0.9797, 0.8247, 0.9438], ["O", 0.3489, 0.1795, 0.9642], ["Zn", 0.2082, 0.0314, 0.7233], ["Ta", 0.1021, 0.4936, 0.7282], ["O", 0.2642, 0.1842, 0.7582], ["Zn", 0.0872, 0.2589, 0.681], ["Zn", 0.3381, 0.4826, 0.9457], ["N", 0.872, 0.4472, 0.8736], ["Zn", 0.543, 0.6654, 0.7909], ["O", 0.2817, 0.3377, 0.6568], ["N", 0.6817, 0.371, 0.6058], ["O", 0.4051, 0.4756, 0.7753], ["Zn", 0.6655, 0.3071, 0.8812], ["Zn", 0.0441, 0.7834, 0.7722], ["Zn", 0.4093, 0.0762, 0.842], ["O", 0.2725, 0.6413, 0.7494], ["Zn", 0.0911, 0.5405, 0.7848], ["O", 0.9511, 0.6684, 0.8279], ["O", 0.4919, 0.0101, 0.9603], ["O", 0.6917, 0.6068, 0.8642], ["O", 0.9941, 0.0065, 0.6016], ["N", 0.3566, 0.9938, 0.7205], ["O", 0.3362, 0.6664, 0.9596], ["O", 0.5017, 0.8033, 0.7121], ["O", 0.1679, 0.3273, 0.6057], ["Zn", 0.6503, 0.5276, 0.6118], ["Zn", 0.3241, 0.0122, 0.946], ["O", 0.9237, 0.3938, 0.7131], ["O", 0.1369, 0.6674, 0.7081], ["Zn", 0.1682, 0.1494, 0.6154], ["O", 0.0637, 0.3719, 0.7604], ["O", 0.021, 0.9477, 0.8608], ["Zn", 0.9296, 0.9472, 0.6789], ["O", 0.6716, 0.41, 0.8165], ["Zn", 0.7327, 0.3756, 0.716], ["N", 0.6735, 0.85, 0.9585], ["Zn", 0.2986, 0.0799, 0.7845], ["Zn", 0.855, 0.0219, 0.9521], ["O", 0.4644, 0.63, 0.6573], ["O", 0.714, 0.691, 0.807], ["N", 0.1313, 0.5192, 0.8204], ["Zn", 0.6627, 0.9943, 0.894], ["O", 0.1881, 0.5329, 0.6473], ["O", 0.5885, 0.9915, 0.7548], ["Zn", 0.8308, 0.8118, 0.8826], ["O", 0.4478, 0.0846, 0.8036], ["Zn", 0.0966, 0.8615, 0.8354], ["O", 0.4177, 0.1391, 0.6543], ["O", 0.1682, 0.8359, 0.9604], ["O", 0.1803, 0.8176, 0.6033], ["O", 0.6455, 0.1838, 0.7012], ["O", 0.0061, 0.5147, 0.9623], ["O", 0.0188, 0.2511, 0.8643], ["Zn", 0.2104, 0.3217, 0.7764], ["Zn", 0.9742, 0.6845, 0.7227], ["Zn", 0.1721, 0.1618, 0.9477], ["Zn", 0.639, 0.2682, 0.7913], ["Zn", 0.6664, 0.6787, 0.9525], ["O", 0.1063, 0.9331, 0.7976], ["O", 0.1951, 0.4333, 0.7053], ["O", 0.0626, 0.1999, 0.8017], ["N", 0.5042, 0.7965, 0.8107], ["Zn", 0.5205, 0.2284, 0.6211], ["N", 0.4902, 0.0136, 0.6073], ["Zn", 0.6826, 0.1723, 0.9446], ["O", 0.8144, 0.1595, 0.6025], ["O", 0.0127, 0.6089, 0.7596], ["Zn", 0.3517, 0.5346, 0.8836]]}, "definitions": "The barrier for holes is the channel's valence edge less the insulator's, and that for electrons is the insulator's conduction edge less the channel's. By our own rule, the glass's valence edge passes over one filled level for every 20 anions, which in oxides usually puts it 0.2 to 0.7 eV under the highest, and with nitrogen can put it further. Its conduction edge passes over up to as many empty levels that are spread over fewer than ten atoms.", "run_times": ["r²SCAN and HSE06 on the channel's crystal (4 atoms): 11 s on 16 vCPUs (Intel Xeon).", "melt, quench and vibrations of the glass with PET-MAD, 6 runs (140 atoms): 3,930 to 4,071 s each on 4 vCPUs (AMD EPYC).", "r²SCAN relaxation of the glass in the DFT code, 6 runs (140 atoms): 336 to 2,081 s each on 16 vCPUs (AMD EPYC, Intel Xeon).", "levels of the glass in the DFT code, once with HSE06 and twice with dielectric-dependent PBE0, 6 runs (140 atoms): 704 to 1,153 s each on 16 vCPUs (AMD EPYC).", "melt and quench of the insulator on the channel with PET-MAD, 10 runs (316 atoms): 930 to 1,971 s each on 16 vCPUs (AMD EPYC, Intel Xeon).", "r²SCAN relaxation of the stack in the DFT code, 10 runs (406 atoms): 478 to 844 s each on 16 vCPUs (AMD EPYC, Intel Xeon)."]}